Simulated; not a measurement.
{"formula": "Sc6ZnAl3", "space_group": "P2_1/m", "property": "Bader charges", "method": {"name": "r²SCAN, with Bader's analysis of the density", "program": "our DFT code", "known_error": "In our tests on over 100 crystals, our DFT code's and VASP's mean charges of an element differed by 0.01 e in the median, and by about 0.3 e at most, in perchlorates, where our DFT code's match a calculation with all the electrons."}, "notes": ["Sites are numbered by element in the order of the structure's list, and are given only where an element's atoms differ by 0.05 e or more.", "A Bader charge is not an oxidation state: in a salt it's usually smaller, and in an alloy it also counts how the atoms share the space.", "Our own script averages the atoms' charges, and gives any maximum of the density on a bond between two like atoms of a non-metal or metalloid to those atoms.", "Electrons between the atoms, as in an electride, count as an atom's unless the density has a maximum there."], "caution": "The crystal's structure or ground state is in some doubt; see the notes after the results.", "values": {"mean_charges_e": {"Sc": 1.21, "Zn": -1.95, "Al": -1.78}, "charges_of_unlike_sites_e": {"Sc1": 1.25, "Sc2": 1.33, "Sc3": 1.05, "Sc4": 1.15, "Sc5": 1.3, "Sc6": 1.21, "Al1": -1.54, "Al2": -2.18, "Al3": -1.61}, "mean_basin_volumes_Å3": {"Sc": 13.8, "Zn": 29.0, "Al": 30.2}}, "structure": {"cell": {"a": 8.352, "b": 4.831, "c": 10.615, "beta": 109.07}, "sites": [["Sc", "2e", 0.0385, 0.25, 0.4188], ["Sc", "2e", 0.2559, 0.25, 0.0027], ["Sc", "2e", 0.3607, 0.25, 0.3334], ["Sc", "2e", 0.4012, 0.25, 0.6281], ["Sc", "2e", 0.6582, 0.25, 0.1958], ["Sc", "2e", 0.8339, 0.25, 0.833], ["Zn", "2e", 0.5394, 0.25, 0.9027], ["Al", "2e", 0.1106, 0.25, 0.7183], ["Al", "2e", 0.7285, 0.25, 0.5299], ["Al", "2e", 0.9712, 0.25, 0.1256]], "relaxed_in": "r²SCAN", "starting_structure": "a calculated one from the Alexandria database"}, "ground_state": {"method": "r²SCAN", "program": "our DFT code", "energy_above_hull_meV_per_atom": 37, "magnetic_order": "antiferromagnetic", "kind_of_order_is_decided_in_this_method": false}, "notes_on_the_results": {"notes": ["The remaining notes are on the crystal's structure and ground state.", "The magnetic order is undecided, since the lowest states are too close to rank with confidence. DFT often gives a metal weak moments that the real one lacks, so this one's may not be real."]}, "run_times": {"this_property": ["Our DFT code, r²SCAN single point with Bader charges (40 atoms, 120 k-points, spin-polarised): 3.0 min on 16 vCPUs (AMD EPYC)."]}}